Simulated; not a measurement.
{"formula": "Cs2TcF7", "space_group": "C2/c", "property": "Bader charges", "method": {"name": "r²SCAN, with Bader's analysis of the density", "program": "our DFT code", "known_error": "In our tests on over 100 crystals, our DFT code's and VASP's mean charges of an element differed by 0.01 e in the median, and by about 0.3 e at most, in perchlorates, where our DFT code's match a calculation with all the electrons."}, "notes": ["A Bader charge is not an oxidation state: in a salt it's usually smaller, and in an alloy it also counts how the atoms share the space.", "Our own script averages the atoms' charges, and gives any maximum of the density on a bond between two like atoms of a non-metal or metalloid to those atoms.", "The remaining notes are on the crystal's structure and ground state.", "r²SCAN can choose the wrong magnetic order, or give one to a crystal that really has none."], "caution": "The crystal's structure or ground state is in some doubt; see the notes after the results.", "structure": {"cell": {"a": 15.293, "b": 6.439, "c": 10.464, "beta": 134.44}, "sites": [["Cs", "8f", 0.1685, 0.0455, 0.2544], ["Tc", "4e", 0, 0.529, 0.25], ["F", "4e", 0, 0.8304, 0.25], ["F", "8f", 0.069, 0.2835, 0.4035], ["F", "8f", 0.0755, 0.3795, 0.9836], ["F", "8f", 0.1562, 0.4651, 0.8223]], "relaxed_in": "r²SCAN", "starting_structure": "a calculated one from the Alexandria database"}, "values": {"mean_charges_e": {"Cs": 0.95, "Tc": 2.68, "F": -0.65}, "mean_basin_volumes_Å3": {"Cs": 34.9, "Tc": 8.9, "F": 15.0}}, "ground_state": {"method": "r²SCAN", "program": "our DFT code", "energy_above_hull_meV_per_atom": 0, "magnetic_order": "antiferromagnetic", "kind_of_order_is_decided_in_this_method": false}, "notes_on_the_results": {"notes": ["The remaining notes are on the crystal's structure and ground state.", "The magnetic order is undecided, since the lowest states are too close to rank with confidence.", "Without a U, the gap in r²SCAN of a compound with moments on an open d shell can be several times too narrow."]}, "run_times": {"this_property": ["Our DFT code, r²SCAN single point with Bader charges (20 atoms, 108 k-points, spin-polarised): 63 s on 16 vCPUs (Intel Xeon)."]}}